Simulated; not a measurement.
{"series": "Al(C2H5)Cl2* → Al(C2H5)Cl* + Cl*, on the clean faces of conductors", "what_changes": "the face", "about": "These values are gathered from the members' own records, and the series may have further members that aren't given here. A pair of members is compared in the methods that have both. The methods disagree on it if two put it in opposite orders, each by more than any stated margin, and it's otherwise too close to tell if one is within that margin. Signs are counted likewise. A percentage is null where the mean size is within the margin. Agreement between methods doesn't show that they're right.", "quantities": [{"quantity": "the reaction's energy, in eV", "methods_and_checks": ["Plane-wave PAW DFT. rev-vdW-DF2 made the structures and vibrations, from starts that learned potentials proposed, and r²SCAN+rVV10, optB88-vdW and RPBE are single points on those structures. optB88-vdW is close kin to rev-vdW-DF2, so their agreement shows little, and RPBE has no dispersion, so it binds large fragments too weakly. A star marks what is adsorbed. Each fragment is alone in its cell on a clean face, where a film that grows is crowded and rough. Energies are electronic, with no zero-point energy unless they say so. Against 9 binding energies of H, O and small molecules on Ru, Rh and Ir, derived from measurements, the mean absolute error was 0.33 eV (29% of the mean size) in rev-vdW-DF2, 0.49 (43%) in r²SCAN+rVV10, 0.33 (29%) in optB88-vdW and 0.29 (25%) in RPBE. In rev-vdW-DF2, all of them were too strong. RPBE's error is mostly that of NH₃ and two alkanes, which it binds too weakly or not at all. In rev-vdW-DF2, 7 differences between them of over 0.2 eV (0.61 on average) were 25% off, and 100% had the right sign. So rev-vdW-DF2 missed our pass mark (0.2 eV and 25%, with differences under 50% off and 85% right in sign). Trends between faces are barely tested. No measured case had a halogen, a precursor or a large ligand, or was on Mo or a compound. In all 26 whole reactions that were checked against tabulated enthalpies (of metal halides, carbonyls and RuO₄), all four methods put the way from the gaseous precursor to the film too far uphill, by a mean 1.6 to 1.9 eV a molecule (47% to 57% of the mean size). Their spread doesn't show this error, and how it's shared among the steps is unknown."], "members": [{"member": "Al₃Sc(111)", "rev-vdW-DF2": -0.18, "r²SCAN+rVV10": -0.22, "optB88-vdW": -0.16, "RPBE": -0.26}, {"member": "Al₃Ta(110)", "rev-vdW-DF2": 0.47, "r²SCAN+rVV10": 0.53, "optB88-vdW": 0.49, "RPBE": 0.35}, {"member": "Al₃Ti(110)", "rev-vdW-DF2": 0.21, "r²SCAN+rVV10": 0.23, "optB88-vdW": 0.23, "RPBE": 0.11}, {"member": "CoAl(110)", "rev-vdW-DF2": -0.33, "r²SCAN+rVV10": -0.49, "optB88-vdW": -0.25, "RPBE": -0.28}, {"member": "D0₂₃-ZrAl₃(110)", "rev-vdW-DF2": 0.01, "r²SCAN+rVV10": 0.02, "optB88-vdW": 0.04, "RPBE": -0.11}, {"member": "IrAl(110)", "rev-vdW-DF2": 0.06, "r²SCAN+rVV10": 0.06, "optB88-vdW": 0.11, "RPBE": 0.07}, {"member": "NiAl(100)", "rev-vdW-DF2": 0.02, "r²SCAN+rVV10": 0.03, "optB88-vdW": 0.05, "RPBE": -0.03}, {"member": "NiAl(110)", "rev-vdW-DF2": 0.3, "r²SCAN+rVV10": 0.18, "optB88-vdW": 0.38, "RPBE": 0.38}, {"member": "Ni₂Al₃(10-11)", "rev-vdW-DF2": 0.16, "r²SCAN+rVV10": 0.12, "optB88-vdW": 0.22, "RPBE": 0.1}, {"member": "RhAl(110)", "rev-vdW-DF2": -0.04, "r²SCAN+rVV10": -0.03, "optB88-vdW": -0.02, "RPBE": -0.08}, {"member": "RuAl(100)", "rev-vdW-DF2": 0.5, "r²SCAN+rVV10": 0.63, "optB88-vdW": 0.48, "RPBE": 0.31}, {"member": "RuAl(110)", "rev-vdW-DF2": 0.1, "r²SCAN+rVV10": 0.13, "optB88-vdW": 0.16, "RPBE": 0.16}, {"member": "γ-TiAl(110)", "rev-vdW-DF2": 0.18, "r²SCAN+rVV10": 0.23, "optB88-vdW": 0.2, "RPBE": 0.17}, {"member": "η₂-CuAl(001)", "rev-vdW-DF2": 0.23, "r²SCAN+rVV10": 0.39, "optB88-vdW": 0.18, "RPBE": 0.18}, {"member": "θ-CuAl₂(001)", "rev-vdW-DF2": 0.1, "r²SCAN+rVV10": 0.22, "optB88-vdW": 0.02, "RPBE": -0.04}, {"member": "θ-CuAl₂(101)", "rev-vdW-DF2": 0.06, "r²SCAN+rVV10": 0.02, "optB88-vdW": 0.09, "RPBE": -0.02}], "agreement": {"margin": 0.05, "all methods but RPBE": {"on_each_member's_sign": {"agree": 11, "disagree": 0, "too_close_to_tell": 5}, "on_each_pair's_order": {"agree": 86, "disagree": 5, "too_close_to_tell": 29}}, "all methods": {"on_each_member's_sign": {"agree": 11, "disagree": 0, "too_close_to_tell": 5}, "on_each_pair's_order": {"agree": 79, "disagree": 7, "too_close_to_tell": 34}}, "r²SCAN+rVV10 against rev-vdW-DF2": {"on_each_member's_sign": {"agree": 12, "disagree": 0, "too_close_to_tell": 4}, "on_each_pair's_order": {"agree": 92, "disagree": 2, "too_close_to_tell": 26}, "mean_difference": 0.0125, "mean_absolute_difference_as_percent_of_the_mean_size": 33.9, "mean_absolute_difference_in_changes_between_members_as_percent_of_their_mean_size": 39.9}, "optB88-vdW against rev-vdW-DF2": {"on_each_member's_sign": {"agree": 12, "disagree": 0, "too_close_to_tell": 4}, "on_each_pair's_order": {"agree": 96, "disagree": 0, "too_close_to_tell": 24}, "mean_difference": 0.0231, "mean_absolute_difference_as_percent_of_the_mean_size": 22.7, "mean_absolute_difference_in_changes_between_members_as_percent_of_their_mean_size": 19.5}, "RPBE against rev-vdW-DF2": {"on_each_member's_sign": {"agree": 11, "disagree": 0, "too_close_to_tell": 5}, "on_each_pair's_order": {"agree": 90, "disagree": 2, "too_close_to_tell": 28}, "mean_difference": -0.0525, "mean_absolute_difference_as_percent_of_the_mean_size": 42.0, "mean_absolute_difference_in_changes_between_members_as_percent_of_their_mean_size": 36.8}}}, {"quantity": "the barrier, as the rise from the reactants to the highest of them, the top and the products, in eV", "methods_and_checks": ["Plane-wave PAW DFT. rev-vdW-DF2 made the structures and vibrations, from starts that learned potentials proposed, and r²SCAN+rVV10, optB88-vdW and RPBE are single points on those structures. optB88-vdW is close kin to rev-vdW-DF2, so their agreement shows little, and RPBE has no dispersion, so it binds large fragments too weakly. A star marks what is adsorbed. Each fragment is alone in its cell on a clean face, where a film that grows is crowded and rough. Energies are electronic, with no zero-point energy unless they say so. Against 15 barriers of small molecules on Ru, Rh, Ir and NiAl, derived from measurements (three are those of functionals that match molecular beams, one of them RPBE), the mean absolute error was 0.41 eV (46% of the mean size) in rev-vdW-DF2, 0.50 (55%) in r²SCAN+rVV10, 0.35 (39%) in optB88-vdW and 0.16 (18%) in RPBE. On average rev-vdW-DF2 put the 7 from the gas 0.56 eV (77%) too low, the 5 splittings on the surface 0.29 eV (31%) too low and the 3 recombinations 0.28 eV (22%) too high. In rev-vdW-DF2, 29 differences between them of over 0.2 eV (0.87 on average) were 58% off, and 86% had the right sign. So rev-vdW-DF2 missed our pass mark (0.2 eV and 25%, with differences under 50% off and 85% right in sign). RPBE met it. Trends between faces are barely tested. No measured case had a halogen, a precursor or a large ligand, or was on Mo or a silicide. In all 26 whole reactions that were checked against tabulated enthalpies (of metal halides, carbonyls and RuO₄), all four methods put the way from the gaseous precursor to the film too far uphill, by a mean 1.6 to 1.9 eV a molecule (47% to 57% of the mean size). Their spread doesn't show this error, and how it's shared among the steps is unknown."], "members": [{"member": "Al₃Sc(111)", "rev-vdW-DF2": 0.07, "r²SCAN+rVV10": 0.1, "optB88-vdW": 0.09, "RPBE": 0.08}, {"member": "Al₃Ta(110)", "rev-vdW-DF2": 0.5, "r²SCAN+rVV10": 0.57, "optB88-vdW": 0.49, "RPBE": 0.37}, {"member": "Al₃Ti(110)", "rev-vdW-DF2": 0.21, "r²SCAN+rVV10": 0.24, "optB88-vdW": 0.23, "RPBE": 0.18}, {"member": "CoAl(110)", "note": "The saddle's mode hardly changes the reacting Al–Cl distance, so it's mainly another motion, such as a turn, a slide or an approach to the slab.", "rev-vdW-DF2": 0.09, "r²SCAN+rVV10": 0.14, "optB88-vdW": 0.08, "RPBE": 0.06}, {"member": "D0₂₃-ZrAl₃(110)", "rev-vdW-DF2": 0.12, "r²SCAN+rVV10": 0.16, "optB88-vdW": 0.13, "RPBE": 0.09}, {"member": "IrAl(110)", "rev-vdW-DF2": 0.31, "r²SCAN+rVV10": 0.25, "optB88-vdW": 0.35, "RPBE": 0.35}, {"member": "NiAl(100)", "rev-vdW-DF2": 0.23, "r²SCAN+rVV10": 0.3, "optB88-vdW": 0.23, "RPBE": 0.21}, {"member": "NiAl(110)", "note": "On a rigid slab the saddle has no imaginary mode, so its lowest one is left out of the rates.", "rev-vdW-DF2": 0.37, "r²SCAN+rVV10": 0.31, "optB88-vdW": 0.43, "RPBE": 0.42}, {"member": "Ni₂Al₃(10-11)", "rev-vdW-DF2": 0.37, "r²SCAN+rVV10": 0.44, "optB88-vdW": 0.37, "RPBE": 0.34}, {"member": "RhAl(110)", "rev-vdW-DF2": 0.1, "r²SCAN+rVV10": 0.13, "optB88-vdW": 0.1, "RPBE": 0.1}, {"member": "RuAl(100)", "rev-vdW-DF2": 0.51, "r²SCAN+rVV10": 0.65, "optB88-vdW": 0.48, "RPBE": 0.44}, {"member": "RuAl(110)", "note": "The saddle's mode hardly changes the reacting Al–Cl distance, so it's mainly another motion, such as a turn, a slide or an approach to the slab.", "rev-vdW-DF2": 0.25, "r²SCAN+rVV10": 0.26, "optB88-vdW": 0.24, "RPBE": 0.19}, {"member": "γ-TiAl(110)", "rev-vdW-DF2": 0.2, "r²SCAN+rVV10": 0.26, "optB88-vdW": 0.21, "RPBE": 0.25}, {"member": "η₂-CuAl(001)", "rev-vdW-DF2": 0.52, "r²SCAN+rVV10": 0.74, "optB88-vdW": 0.45, "RPBE": 0.51}, {"member": "θ-CuAl₂(001)", "rev-vdW-DF2": 0.28, "r²SCAN+rVV10": 0.44, "optB88-vdW": 0.26, "RPBE": 0.21}, {"member": "θ-CuAl₂(101)", "rev-vdW-DF2": 0.07, "r²SCAN+rVV10": 0.05, "optB88-vdW": 0.09, "RPBE": 0.04}], "agreement": {"margin": 0.05, "all methods but RPBE": {"on_each_member's_sign": {"agree": 15, "disagree": 0, "too_close_to_tell": 1}, "on_each_pair's_order": {"agree": 83, "disagree": 3, "too_close_to_tell": 34}}, "all methods": {"on_each_member's_sign": {"agree": 15, "disagree": 0, "too_close_to_tell": 1}, "on_each_pair's_order": {"agree": 80, "disagree": 3, "too_close_to_tell": 37}}, "r²SCAN+rVV10 against rev-vdW-DF2": {"on_each_member's_sign": {"agree": 15, "disagree": 0, "too_close_to_tell": 1}, "on_each_pair's_order": {"agree": 88, "disagree": 1, "too_close_to_tell": 31}, "mean_difference": 0.0525, "mean_absolute_difference_as_percent_of_the_mean_size": 26.7, "mean_absolute_difference_in_changes_between_members_as_percent_of_their_mean_size": 45.3}, "optB88-vdW against rev-vdW-DF2": {"on_each_member's_sign": {"agree": 16, "disagree": 0}, "on_each_pair's_order": {"agree": 92, "disagree": 0, "too_close_to_tell": 28}, "mean_difference": 0.00187, "mean_absolute_difference_as_percent_of_the_mean_size": 7.9, "mean_absolute_difference_in_changes_between_members_as_percent_of_their_mean_size": 17.8}, "RPBE against rev-vdW-DF2": {"on_each_member's_sign": {"agree": 15, "disagree": 0, "too_close_to_tell": 1}, "on_each_pair's_order": {"agree": 90, "disagree": 0, "too_close_to_tell": 30}, "mean_difference": -0.0225, "mean_absolute_difference_as_percent_of_the_mean_size": 15.7, "mean_absolute_difference_in_changes_between_members_as_percent_of_their_mean_size": 29.4}}}]}